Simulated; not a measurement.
{"formula": "KPO3NH3", "space_group": "P2_1/c", "property": "lattice thermal conductivity", "of": {"temperature_K": 300}, "method": {"name": "the phonons' Boltzmann equation with three-phonon, four-phonon and isotope scattering, and wave-like tunnelling between branches, on forces from r²SCAN", "program": "The DFT code, and phono3py 4.13, with our own scripts for the force constants, the four-phonon rates and the isotopes' scattering", "known_error": "In our test of r²SCAN near 300 K on 44 crystals that are bonded in three dimensions, it lay typically 13% above single crystals' measured values and 50% above polycrystals', and one in ten was off by a factor of 2. None of those was a metal or a magnet, or held hydrogen. Our first tests had four-phonon rates from the quartic constants alone. With this record's method, on r²SCAN's or r²SCAN+rVV10's forces from the DFT code, 68 crystals' conductivities near 300 K lay a median of 12% above their measured values, and missed them by a factor of 1.3 on average. Most of those have no molecular ion."}, "notes": ["The crystal is taken as perfectly ordered, and any mixing of its elements on one kind of site, as in a solid solution, would usually lower the conductivity, and greatly if their masses differ widely.", "The conductivity is a mean over directions, for the perfect lattice as it is at 0 K, whether or not that survives to this temperature.", "The force constants were fitted to the forces in 70 randomly displaced supercells, with Born charges found by perturbation theory with r²SCAN.", "The strongest bonds set the cubic forces' share, which says little of a loosely held atom.", "The carriers' medians are weighted by the heat that each mode carries, and that of the free path needn't be the product of the other two. These medians follow whichever modes still carry the heat, so more scattering can raise them.", "Branches are counted from the lowest at each wavevector.", "The phonons' mesh has 147 wavevectors, and a listed mode's share of the heat is that of all its equivalent wavevectors together. The modes nearest Γ also stand for the longer waves that the mesh misses, so their shares, and those of the lowest frequencies, depend on the mesh.", "Tunnelling between branches is in the conductivity, and is left out of the shares of the heat and of the medians.", "Hydrogen's zero-point motion is large, and its effect on the force constants is left out. In our test, r²SCAN gave LiH 1.5 times its measured conductivity, and NaH 3 times a pressed pellet's.", "An element's sites are numbered in the order in which the structure lists them.", "Wavevectors q are in the reciprocal axes of the conventional cell.", "The remaining notes are on the crystal's structure and ground state.", "The gap in r²SCAN is typically 20 to 30% too narrow, by our tests."], "caution": "The crystal's structure or ground state is in some doubt; see the notes after the results.", "values": {"conductivity_W_per_m_K": 1.8, "conductivity_by_axis_W_per_m_K": {"a": 2.3, "b": 1.5, "c": 1.7}, "principal_conductivities_W_per_m_K": [1.5, 1.5, 2.3], "isotopically_pure_conductivity_W_per_m_K": 1.8, "conductivity_in_100_nm_grains_W_per_m_K": 1.6, "conductivity_by_axis_within_one_100_nm_grain_W_per_m_K": {"a": 2.1, "b": 1.3, "c": 1.5}, "frequency_below_which_heat_is_carried_in_100_nm_grains_cm-1": {"50%": 61, "90%": 141}, "percent_of_heat_by_the_lowest_three_branches_in_100_nm_grains": 62, "lattice_thermal_diffusivity_mm2_per_s": 0.99, "isochoric_heat_capacity_MJ_per_m3_K": 1.77, "heat_carriers": {"median_free_path_nm": 9.7, "median_speed_km_per_s": 2.4, "median_lifetime_ps": 3.8, "percent_of_heat_capacity_that_carries_half_the_heat": 1.5}, "frequency_below_which_heat_is_carried_cm-1": {"50%": 59, "90%": 134}, "percent_of_heat_by_frequency_cm-1": {"0 to 40": 27, "40 to 60": 23, "60 to 80": 19, "80 to 100": 12, "100 to 120": 6, "120 to 140": 4, "140 to 160": 3, "160 to 180": 1, "over 180": 5}, "percent_of_heat_by_branch": {"1": 25, "2": 19, "3": 23, "4": 5, "5": 4, "6": 3, "7 to 108": 22}, "modes_that_carry_the_most_heat": [{"branch": 3, "at": "q = (0, 1/7, 0)", "equivalent_wavevectors": 2, "frequency_cm-1": 30, "speed_km_per_s": 4.2, "lifetime_ps": 20, "percent_of_heat": 4.5}, {"branch": 3, "at": "q = (1/7, 0, 0)", "equivalent_wavevectors": 2, "frequency_cm-1": 52, "speed_km_per_s": 5.5, "lifetime_ps": 7.5, "percent_of_heat": 4.0}, {"branch": 3, "at": "q = (1/7, 1/7, 0)", "equivalent_wavevectors": 4, "frequency_cm-1": 60, "speed_km_per_s": 5.0, "lifetime_ps": 3.8, "percent_of_heat": 2.7}, {"branch": 3, "at": "q = (1/7, 0, −1/3)", "equivalent_wavevectors": 2, "frequency_cm-1": 53, "speed_km_per_s": 4.9, "lifetime_ps": 5.0, "percent_of_heat": 2.4}, {"branch": 1, "at": "q = (0, 1/7, 1/3)", "equivalent_wavevectors": 4, "frequency_cm-1": 30, "speed_km_per_s": 2.8, "lifetime_ps": 9.7, "percent_of_heat": 2.4}, {"branch": 1, "at": "q = (1/7, 1/7, −1/3)", "equivalent_wavevectors": 4, "frequency_cm-1": 31, "speed_km_per_s": 2.7, "lifetime_ps": 8.7, "percent_of_heat": 1.9}, {"branch": 2, "at": "q = (1/7, 1/7, −1/3)", "equivalent_wavevectors": 4, "frequency_cm-1": 37, "speed_km_per_s": 3.0, "lifetime_ps": 6.8, "percent_of_heat": 1.9}, {"branch": 1, "at": "q = (1/7, 1/7, 0)", "equivalent_wavevectors": 4, "frequency_cm-1": 29, "speed_km_per_s": 2.7, "lifetime_ps": 9.1, "percent_of_heat": 1.9}], "heat_capacity_weighted_anharmonic_linewidth_percent_of_frequency": 2.7, "cubic_forces_at_classical_thermal_displacements_percent_of_harmonic": 16, "four_phonon_percent_of_heat_carrying_phonons_scattering": 10, "tunnelling_percent_of_conductivity": 21}, "structure": {"cell": {"a": 6.118, "b": 6.878, "c": 11.872, "beta": 120.42}, "sites": [["K", "4e", 0.0386, 0.0114, 0.2901], ["P", "4e", 0.34, 0.6588, 0.5889], ["O", "4e", 0.1406, 0.7041, 0.4491], ["O", "4e", 0.2698, 0.7155, 0.6896], ["O", "4e", 0.3908, 0.205, 0.8752], ["N", "4e", 0.3354, 0.103, 0.0901], ["H", "4e", 0.1613, 0.1514, 0.0755], ["H", "4e", 0.3566, 0.1525, 0.0133], ["H", "4e", 0.4798, 0.1638, 0.1763]], "relaxed_in": "r²SCAN", "starting_structure": "a calculated one from the Materials Project"}, "ground_state": {"method": "r²SCAN", "program": "dft", "energy_above_hull_meV_per_atom": 0, "magnetic_order": "none"}, "notes_on_the_results": {"notes": ["The isotopes' scattering is by Tamura's formula, with each atom's density of modes from our own sum over 9,259 wavevectors, in place of phono3py's widths.", "The four-phonon rates are our own sum of the golden rule. Beside the quartic constants, their amplitude has the cubic ones in second order, which cancel much of the quartic term where stiff bonds swing.", "Resonances, which the three-phonon rates already count, are subtracted from the four-phonon ones, and a rate that then falls below zero is set to zero.", "The direction of the lowest principal value lies along b.", "The conductivity along c may not be converged, since the mesh of phonons has no more wavevectors along c than the coarser one that checks it.", "The conductivity would be 10% higher without four-phonon scattering, and unchanged in the relaxation-time approximation.", "Our own correction for the longest sound waves, which phono3py's mesh samples poorly, gives 12% of the conductivity.", "The grains' walls are taken to scatter every phonon. The conductivity in grains includes 0.38 W/(m K) of tunnelling, which was calculated again with the walls' scattering added to the modes' widths. The values by axis within one grain include tunnelling.", "Tunnelling isn't calculated again for the mean values without four-phonon scattering and with one isotope of each element, but is held at 0.38 W/(m K).", "By the fitted force constants, the lowest optical mode at Γ is 65 cm⁻¹, with 49% of its kinetic energy on O (25% on O2 and 16% on O3), 29% on K and 15% on P; and the lowest mode of the waves that double the cell, at q = (0, 0, 1/2), is 45 cm⁻¹, moving the atoms mostly along b, with 38% of its kinetic energy on O (17% on O2 and 14% on O3), 31% on K and 20% on P. A mode can be low because its atoms are heavy, so these shares needn't show which atom is held most loosely.", "A separate calculation of its harmonic spectrum, by frozen waves, found no imaginary mode at its own wavevectors.", "The remaining notes are on the crystal's structure and ground state.", "Learned potentials relaxed some other structures of this formula and put them higher, and DFT didn't calculate them, so one may still be lower."]}, "run_times": {"this_property": ["Drawing of randomly displaced supercells: 4 s on 4 vCPUs (AMD EPYC).", "r²SCAN single point, 74 runs: from 6 s (144 atoms, 2 k-points) to 27 s (180 atoms, 6 k-points) on 16 vCPUs, summing to 16 min.", "r²SCAN DFPT permittivity and Born charges with their ground state (36 atoms, 24 k-points, further k-points of its own for the field's response): 17 s on 16 vCPUs (AMD EPYC).", "phono3py and our own script, phonon Boltzmann transport with three-phonon scattering and randomly sampled four-phonon processes, after a fit of force constants to given forces (36 atoms, 147 three-phonon q-points): 39 min on 16 vCPUs (AMD EPYC).", "Together these used 15 vCPU-hours."]}}